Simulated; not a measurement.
{"formula": "ScMn2", "space_group": "P6_3/mmc", "property": "relaxed structure and ground state", "method": {"name": "BLYP", "program": "dft", "in_general": "The crystal is relaxed with density functional theory in a plane-wave PAW code, using BLYP, a GGA functional, with spin. DFT starts from a learned potential's guess (PET-MAD or PET-OMat) where that lies near the starting structure, and from the starting structure too where the guess goes far. A few collinear magnetic orders are tried wherever a moment survives, and the relaxation keeps the starting symmetry unless such an order lowers it. All this is at 0 K, for perfectly ordered crystals, without zero-point energy, spin–orbit coupling, a Hubbard U or long-range dispersion forces."}, "caution": "Some of these results are doubtful; see the notes after them.", "structure": {"cell": {"a": 4.918, "c": 8.275}, "sites": [["Sc", "4f", "1/3", "2/3", 0.0647], ["Mn", "2a", 0, 0, 0], ["Mn", "6h", 0.8284, 0.6568, 0.25]], "relaxed_in": "BLYP", "starting_structure": "a calculated one from the Materials Project", "before_relaxation": {"space_group": "P6_3/mmc", "cell": {"a": 5.342, "c": 8.235}, "sites": [["Sc", "4f", "1/3", "2/3", 0.0659], ["Mn", "2a", 0, 0, 0], ["Mn", "6h", 0.829, 0.658, 0.25]]}}, "values": {"volume_Å3_per_atom": 14.45, "density_g_per_cm3": 5.93, "formation_energy_eV_per_atom": -0.187, "band_gap_eV": 0.0, "magnetic_order": "antiferromagnetic", "net_spin_moment_μB_per_formula_unit": 0.0, "largest_atomic_spin_moment_μB": 1.75}, "notes_on_the_results": {"notes": ["Relaxed ScMn₂: space group P6_3/mmc, 12 atoms in the primitive cell, 14.45 Å³ per atom, 5.93 g/cm³", "Neighbours: Sc has 12 Mn (3 at 2.89, 6 at 2.90 and 3 at 2.95 Å) and 4 Sc (3 at 3.03 and 1 at 3.07 Å). Mn1 has 6 Mn at 2.53 Å and 6 Sc at 2.89 Å [icosahedron]. Mn2 has 6 Mn (2 at 2.39 and 4 at 2.53 Å) and 6 Sc (4 at 2.90 and 2 at 2.95 Å) [icosahedron].", "DFT ends in this structure both from the starting structure and from a learned potential's guess.", "Formation energy: −0.187 eV per atom, from hcp Sc (space group P6_3/mmc) and α-Mn (space group I-43m, taken as ferrimagnetic, unlike the real metal).", "Magnetism: antiferromagnetic, with no net moment. Spins are opposed in all of the Mn1–Mn1 pairs at 4.14 Å and in 2/3 at 4.92 Å. The spins form alternating (102) layers, 3.0 Å apart. The moments within atomic spheres, whose radii are about 0.4 of each atom's shortest bond and so grow with it, are Mn1 ±1.75 μB.", "This is the lowest state found from 39 collinear starts. On one structure close to the final one, rougher runs with fewer k-points give the states these energies in meV per magnetic atom, by the share of pairs that are opposed: this order (all of Mn1–Mn1 at 4.14 Å and 2/3 at 4.92 Å), −59; all of Mn1–Mn1 at 4.14 Å and none at 4.92 Å, −48; 2/3 of Mn2–Mn2 at 2.39 Å, none of Mn1–Mn1 at 4.14 Å and 2/3 at 4.92 Å (0.5 to 1.2 μB on Mn), −8.3; parallel (1.2 μB on only 1/4 of the Mn), 0. With each relaxed and with the full k-points, this state lies 52 meV per magnetic atom below the state without moments. The atoms that count as magnetic here are 1/4 of the Mn.", "By our own fit to the orders' energies, the couplings compete. So a non-collinear order, which this search leaves out, may be lower.", "This order strains the crystal by up to 0.3% and shifts atoms by up to 0.01 Å, which is averaged out in the structure above.", "Band gap (BLYP): none, so it is a metal. The density of states at the Fermi level, averaged over about 0.1 eV, is 1.02 per eV per atom."], "on_the_method": {"caveats": ["By our own fit to the orders' energies, the couplings compete. So a non-collinear order, which this search leaves out, may be lower."]}}, "run_times": {"this_calculation": ["BLYP single point, 54 runs (12 atoms): from 4 s (75 k-points, spin-polarised) to 84 s (245 k-points, spin-polarised, light settings) on 4 vCPUs, summing to 23 min.", "BLYP single point, 26 runs (spin-polarised): from 7 s (12 atoms, 245 k-points, light settings) to 66 s (24 atoms, 120 k-points, light settings) on 16 vCPUs (AMD EPYC), summing to 9.2 min.", "BLYP relaxation, 4 runs (12 atoms): from 10 s (320 k-points, 7 steps) to 30 s (100 k-points, spin-polarised, 9 steps) on 4 vCPUs (AMD EPYC), summing to 71 s.", "BLYP relaxation, 13 runs (spin-polarised): from 10 s (12 atoms, 320 k-points, 4 steps) to 58 s (24 atoms, 90 k-points, 13 steps) on 16 vCPUs (AMD EPYC), summing to 6.2 min.", "BLYP single point, 7 runs (12 atoms, spin-polarised): from 13 s (75 k-points) to 1.9 min (240 k-points, light settings) on 4 vCPUs (AMD EPYC), summing to 6.7 min.", "BLYP single point, 12 runs (spin-polarised, light settings): from 25 s to 3.7 min (both of those: 24 atoms, 120 k-points) on 16 vCPUs (AMD EPYC), summing to 21 min.", "BLYP single point with band energies (24 atoms, 300 k-points, bands at 137 k-points, spin-polarised): 70 s on 16 vCPUs (AMD EPYC).", "Together these used 12 vCPU-hours."]}}